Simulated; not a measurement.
{"series": "Core levels of the products of the adsorption of CFx on bare RuAl(110)", "what_changes": "the number of F", "about": "These values are gathered from the members' own records, and the series may have further members that aren't given here. A pair of members is compared in the methods that have both. The methods disagree on it if two put it in opposite orders, each by more than any stated margin, and it's otherwise too close to tell if one is within that margin. Signs are counted likewise. A percentage is null where the mean size is within the margin. Agreement between methods doesn't show that they're right.", "quantities": [{"quantity": "F 1s binding energy from the Fermi level, in eV", "methods_and_checks": ["Plane-wave PAW DFT in VASP 6.6.1, as the difference of total energies with and without a core hole, corrected on a surface for the hole's periodic images. Each functional takes the same structure, which r²SCAN+rVV10 in our DFT code relaxed, mostly from a learned potential's proposal. Each element's binding energies are tied to one measured line, so the functionals' agreement on their size shows little, and it's their changes between members that test them. The runs have a frozen core, and on our test molecules r²SCAN's 2p shifts of Al, Si, P and S were on average 6 to 7% larger than all-electron PySCF's, by up to 0.6 eV, and some metals' were off by as large a share or more. A small shift whose initial- and final-state parts nearly cancel can be off by a larger one. A member with unlike atoms of an element gives the sort that its note names. Unless the quantity names an element, that atom can be of another element from one member to the next, as the one that binds comes first. Outside metals each face has its own zero, its vacuum level, so a change of binding energy between faces includes that of their potentials, and spectra wouldn't show it as it stands. Members can differ in their site and coverage, and their own records have the known errors."], "members": [{"member": "CF", "note": "1s of F, bonded to Al and Ru of the surface; its sort is unchecked against measurements", "r²SCAN": 684.21, "RPBE": 684.16, "PBEsol": 684.27}, {"member": "CF2", "note": "1s of F, bonded to Al of the surface; its sort is unchecked against measurements", "r²SCAN": 684.19, "RPBE": 684.14, "PBEsol": 684.24}, {"member": "CF3", "note": "1s of F, bonded to Al and Ru of the surface; its sort is unchecked against measurements", "r²SCAN": 684.3, "RPBE": 684.22, "PBEsol": 684.33}], "agreement": {"margin": 0.1, "all methods": {"on_each_member's_sign": {"agree": 3, "disagree": 0}, "on_each_pair's_order": {"agree": 0, "disagree": 0, "too_close_to_tell": 3}}, "RPBE against r²SCAN": {"on_each_member's_sign": {"agree": 3, "disagree": 0}, "on_each_pair's_order": {"agree": 0, "disagree": 0, "too_close_to_tell": 3}, "mean_difference": -0.06, "mean_absolute_difference_as_percent_of_the_mean_size": 0.0, "mean_absolute_difference_in_changes_between_members_as_percent_of_their_mean_size": null}, "PBEsol against r²SCAN": {"on_each_member's_sign": {"agree": 3, "disagree": 0}, "on_each_pair's_order": {"agree": 0, "disagree": 0, "too_close_to_tell": 3}, "mean_difference": 0.0467, "mean_absolute_difference_as_percent_of_the_mean_size": 0.0, "mean_absolute_difference_in_changes_between_members_as_percent_of_their_mean_size": null}}}, {"quantity": "C 1s binding energy from the Fermi level, in eV", "methods_and_checks": ["Plane-wave PAW DFT in VASP 6.6.1, as the difference of total energies with and without a core hole, corrected on a surface for the hole's periodic images. Each functional takes the same structure, which r²SCAN+rVV10 in our DFT code relaxed, mostly from a learned potential's proposal. Each element's binding energies are tied to one measured line, so the functionals' agreement on their size shows little, and it's their changes between members that test them. The runs have a frozen core, and on our test molecules r²SCAN's 2p shifts of Al, Si, P and S were on average 6 to 7% larger than all-electron PySCF's, by up to 0.6 eV, and some metals' were off by as large a share or more. A small shift whose initial- and final-state parts nearly cancel can be off by a larger one. A member with unlike atoms of an element gives the sort that its note names. Unless the quantity names an element, that atom can be of another element from one member to the next, as the one that binds comes first. Outside metals each face has its own zero, its vacuum level, so a change of binding energy between faces includes that of their potentials, and spectra wouldn't show it as it stands. Members can differ in their site and coverage, and their own records have the known errors."], "members": [{"member": "CF", "note": "1s of C, bonded to 2 Ru and 2 Al of the surface; its sort is unchecked against measurements", "r²SCAN": 283.26, "RPBE": 283.34, "PBEsol": 283.58}, {"member": "CF2", "note": "1s of C in CF, bonded to F, and to 2 Ru of the surface; its sort is unchecked against measurements", "r²SCAN": 285.46, "RPBE": 285.46, "PBEsol": 285.66}, {"member": "CF3", "note": "1s of C in CF, bonded to F, and to Ru of the surface; its sort is unchecked against measurements", "r²SCAN": 285.91, "RPBE": 285.83, "PBEsol": 286.06}], "agreement": {"margin": 0.1, "all methods": {"on_each_member's_sign": {"agree": 3, "disagree": 0}, "on_each_pair's_order": {"agree": 3, "disagree": 0}}, "RPBE against r²SCAN": {"on_each_member's_sign": {"agree": 3, "disagree": 0}, "on_each_pair's_order": {"agree": 3, "disagree": 0}, "mean_difference": 0.0, "mean_absolute_difference_as_percent_of_the_mean_size": 0.0, "mean_absolute_difference_in_changes_between_members_as_percent_of_their_mean_size": 6.0}, "PBEsol against r²SCAN": {"on_each_member's_sign": {"agree": 3, "disagree": 0}, "on_each_pair's_order": {"agree": 3, "disagree": 0}, "mean_difference": 0.223, "mean_absolute_difference_as_percent_of_the_mean_size": 0.1, "mean_absolute_difference_in_changes_between_members_as_percent_of_their_mean_size": 6.4}}}, {"quantity": "shift from the substrate's own line, of a surface atom that the species has changed, in eV", "methods_and_checks": ["Plane-wave PAW DFT in VASP 6.6.1, as the difference of total energies with and without a core hole, corrected on a surface for the hole's periodic images. Each functional takes the same structure, which r²SCAN+rVV10 in our DFT code relaxed, mostly from a learned potential's proposal. Each element's binding energies are tied to one measured line, so the functionals' agreement on their size shows little, and it's their changes between members that test them. The runs have a frozen core, and on our test molecules r²SCAN's 2p shifts of Al, Si, P and S were on average 6 to 7% larger than all-electron PySCF's, by up to 0.6 eV, and some metals' were off by as large a share or more. A small shift whose initial- and final-state parts nearly cancel can be off by a larger one. A member with unlike atoms of an element gives the sort that its note names. Unless the quantity names an element, that atom can be of another element from one member to the next, as the one that binds comes first. Outside metals each face has its own zero, its vacuum level, so a change of binding energy between faces includes that of their potentials, and spectra wouldn't show it as it stands. Members can differ in their site and coverage, and their own records have the known errors."], "members": [{"member": "CF", "note": "2p3/2 of surface Al bonded to 6 Ru and 3 Al, and to F and C of the species; its sort is unchecked against measurements", "r²SCAN": 1.18, "RPBE": 1.12, "PBEsol": 1.1}, {"member": "CF2", "note": "3d5/2 of surface Ru bonded to 6 Al and 4 Ru, and to C of the species; its sort is unchecked against measurements", "r²SCAN": 0.46, "RPBE": 0.42, "PBEsol": 0.41}, {"member": "CF3", "note": "3d5/2 of surface Ru bonded to 6 Al and 4 Ru, and to C of the species; its sort is unchecked against measurements", "r²SCAN": 1.26, "RPBE": 1.17, "PBEsol": 1.12}], "agreement": {"margin": 0.1, "all methods": {"on_each_member's_sign": {"agree": 3, "disagree": 0}, "on_each_pair's_order": {"agree": 2, "disagree": 0, "too_close_to_tell": 1}}, "RPBE against r²SCAN": {"on_each_member's_sign": {"agree": 3, "disagree": 0}, "on_each_pair's_order": {"agree": 2, "disagree": 0, "too_close_to_tell": 1}, "mean_difference": -0.0633, "mean_absolute_difference_as_percent_of_the_mean_size": 6.6, "mean_absolute_difference_in_changes_between_members_as_percent_of_their_mean_size": 6.3}, "PBEsol against r²SCAN": {"on_each_member's_sign": {"agree": 3, "disagree": 0}, "on_each_pair's_order": {"agree": 2, "disagree": 0, "too_close_to_tell": 1}, "mean_difference": -0.09, "mean_absolute_difference_as_percent_of_the_mean_size": 9.3, "mean_absolute_difference_in_changes_between_members_as_percent_of_their_mean_size": 11.2}}}]}